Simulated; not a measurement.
{"what": "The passage of one Li atom through monolayer 1H-MoSe₂ with one Se vacancy in the upper face.", "series": ["Metals through monolayer 1H-MoSe₂ with one Se vacancy in the upper face (the metal changes)", "Li through openings in monolayer 1H-MoSe₂ (the opening changes)", "Li through sheets with one chalcogen vacancy in the upper face (the sheet changes)"], "method": "Plane-wave PAW DFT in our DFT code, with a smooth cutoff about 450 eV, Gaussian smearing of 0.01 eV, a dipole correction and a search for lower electronic states at each minimum and top. Structures, and every value that names no other method, are from r²SCAN+rVV10 on Γ alone, at its own lattice constant. The values of HSE06+rVV10, rev-vdW-DF2, RPBE are single points at those structures, and not their own minima or saddles. HSE06's rVV10 has our DFT code's own fitted damping. RPBE has no dispersion. Each value under energies includes the change that r²SCAN+rVV10 gave on a Γ-centred 3×3 k-mesh. The periodic cell is neutral, with one guest, and the sheet free-standing, with no substrate, metal film or field. Energies are static, with no zero-point or thermal terms, and with collinear spin and no spin–orbit coupling.", "search": "The learned potential PET-MAD-S 1.6 proposed the structures: it dropped the atom on up to ten spots of each face (or of one, where they're alike) and put it at 16 random places in the sheet, all within 2.5 Å of the defect's middle, and relaxed 12 ways through, of which 2 had their minima relaxed in DFT. The minima and tops given here were then relaxed in r²SCAN+rVV10, with every atom free and the cell fixed, the tops by a climbing elastic band. The atom was also dropped into the widest channel in r²SCAN+rVV10 itself. The path is the lowest over all those hops, which may be joined through copies by symmetry. Hops that looked far lower than the highest weren't climbed. No path was tried on which the atom stays behind in place of one of the sheet's, so a lower route may exist.", "lab_check": "The barriers are unchecked, as we found no measured one for a metal's passage through a known opening. Against related measurements, mostly on supported sheets or bulk crystals, r²SCAN+rVV10 missed two of our marks. Taking a top under the free atom's energy plus 0.3 eV as passable, it gave 4 of 5 reported outcomes (3 of them inferred with DFT's help), but not the only one that was blocked, Au at bilayer silica. For K on graphene it gave a binding 46% (0.46 eV) stronger, and a height just over 7% lower, than those on graphite, against marks of 25% and 7%. It met our marks on 6 bond lengths in graphene's holes (1.2% off on average; 4 are EXAFS fits of N-doped carbon powders) and on adatoms' sites and magnetism (5 of 6 right, but not Co's site).", "known_errors": "The search can miss a lower path or minimum. A second one, with other random starts and twice the effort, moved 5 of 58 random cases' barriers by over 0.1 eV: one down by 0.4 eV (53%), and four up by 8 to 14%. Another learned potential led DFT to a barrier over 0.1 eV lower in 2 of 27 (by 4 to 5%), and to such a deeper minimum in 1 of 28 (by 7% of its binding). Cells about twice as large moved 10 barriers by 0.05 eV on average (1.5% of their mean, but 45% of the smallest), and their binding energies by up to 7%, though the cases that depend most on the k-mesh weren't among them. In 4 cases VASP, on the same structures, differed by up to 0.02 eV in the barrier (at most 8%) and up to 0.13 eV in the binding energy (29% of that one).", "definitions": "A minimum counts if the guest has pulled none of the sheet's atoms from its place and lies within 3.3 Å of the defect's axis, or else only where no other was found. A landing is the lowest such one that an atom dropped from that side relaxed into, which can lie within the sheet, or at which the proposed paths stopped at over 2.2 Å from the middle on that side, if the way from there has the same top. A barrier is the path's top over that landing, so it leaves out the energy to get away again afterwards. The binding energy is the free atom's and the empty sheet's, less that of the deepest minimum that counts, which needn't lie on the path. A height is over the sheet's middle plane, as that lies about the atom. The solid metal is bcc Li.", "doubts": ["Some of these results are doubtful; see the notes after them."], "empty_sheet": {"cell": "Mo27Se53", "unstrained_lattice_constant_A": 3.304, "faces_are_alike": false, "widest_straight_channel_radius_to_the_nuclei_A": 1.83, "cell_moment_muB": {"r²SCAN+rVV10": 0.0, "HSE06+rVV10": 0.0, "rev-vdW-DF2": 0.0, "RPBE": 0.0}, "highest_filled_and_lowest_empty_level_from_the_upper_vacuum_eV": {"r²SCAN+rVV10": [-5.6, -4.42], "HSE06+rVV10": [-5.84, -4.23]}, "about": "This is the lowest form that was found from starts near the plain cut. One whose atoms have hopped to other sites could be lower.", "largest_move_as_the_opening_relaxed_A": 0.16}, "free_atom_moment_muB": {"r²SCAN+rVV10": 1.0, "HSE06+rVV10": 1.0, "rev-vdW-DF2": 1.0, "RPBE": 1.0}, "energies": {"barrier_from_above_eV": {"r²SCAN+rVV10": 3.65, "HSE06+rVV10": 3.44, "rev-vdW-DF2": 3.79, "RPBE": 3.76}, "barrier_from_below_eV": {"r²SCAN+rVV10": 3.34, "HSE06+rVV10": 3.13, "rev-vdW-DF2": 3.42, "RPBE": 3.36}, "binding_energy_eV": {"r²SCAN+rVV10": 2.63, "HSE06+rVV10": 2.79, "rev-vdW-DF2": 2.4, "RPBE": 2.17}, "top_over_the_free_atom_eV": {"r²SCAN+rVV10": 1.02, "HSE06+rVV10": 0.65, "rev-vdW-DF2": 1.39, "RPBE": 1.59}, "deepest_minimum_over_the_solid_metal_eV": {"r²SCAN+rVV10": -1.01}, "top_over_the_solid_metal_eV": {"r²SCAN+rVV10": 2.64}, "deepest_minimum_over_an_adatom_on_the_perfect_sheet_eV": {"r²SCAN+rVV10": -1.03, "HSE06+rVV10": -1.16, "rev-vdW-DF2": -1.0, "RPBE": -1.09}, "top_over_an_adatom_on_the_perfect_sheet_eV": {"r²SCAN+rVV10": 2.62, "HSE06+rVV10": 2.28, "rev-vdW-DF2": 2.8, "RPBE": 2.67}}, "agreement": {"barrier_from_above": "The 4 functionals span 0.35 eV (10% of r²SCAN+rVV10's value), and agree on the sign.", "binding_energy": "The 4 functionals span 0.62 eV (24% of r²SCAN+rVV10's value), and agree on the sign.", "top_over_the_free_atom": "The 4 functionals span 0.94 eV (92% of r²SCAN+rVV10's value), and agree on the sign."}, "rates": {"about": "log₁₀ of the passages a second of an atom at the upper landing, by Arrhenius's law with an assumed, and not calculated, attempt frequency of 10¹³ per second. It leaves out getting away on the far side, and the atom's leaving by easier ways.", "at_100_C": {"r²SCAN+rVV10": -36.3, "HSE06+rVV10": -33.5, "rev-vdW-DF2": -38.2, "RPBE": -37.8, "spread_in_decades": 4.7}, "at_400_C": {"r²SCAN+rVV10": -14.3, "HSE06+rVV10": -12.8, "rev-vdW-DF2": -15.4, "RPBE": -15.2, "spread_in_decades": 2.6}}, "landing_from_above": {"height_A": 2.35, "nearest_neighbours_A": {"Se": [2.87, 2.87], "Mo": [2.92, 2.92]}, "guest_hirshfeld_moment_muB": 0.02, "guest_bader_charge_e": 0.91, "largest_move_of_a_sheet_atom_A": 0.09, "cell_moment_muB": {"r²SCAN+rVV10": 1.0, "HSE06+rVV10": 1.0, "rev-vdW-DF2": 1.0, "RPBE": 1.0}, "highest_filled_and_lowest_empty_level_from_the_upper_vacuum_eV": {"r²SCAN+rVV10": [-4.82, -4.2], "HSE06+rVV10": [-5.22, -4.02]}}, "landing_from_below": {"height_A": -3.16, "nearest_neighbours_A": {"Se": [2.47, 2.48, 2.49]}, "guest_hirshfeld_moment_muB": 0.0, "guest_bader_charge_e": 0.9, "largest_move_of_a_sheet_atom_A": 0.11, "cell_moment_muB": {"r²SCAN+rVV10": 1.0, "HSE06+rVV10": 1.0, "rev-vdW-DF2": 1.0, "RPBE": 1.0}, "highest_filled_and_lowest_empty_level_from_the_upper_vacuum_eV": {"r²SCAN+rVV10": [-4.96, -4.28], "HSE06+rVV10": [-5.43, -4.1]}}, "top_of_the_path": {"height_A": -0.46, "nearest_neighbours_A": {"Mo": [2.26, 2.29, 2.29], "Se": [2.29, 2.29, 2.3]}, "guest_hirshfeld_moment_muB": 0.03, "guest_bader_charge_e": 0.8, "largest_move_of_a_sheet_atom_A": 0.39, "cell_moment_muB": {"r²SCAN+rVV10": 1.0, "HSE06+rVV10": 3.0, "rev-vdW-DF2": 1.0, "RPBE": 1.0}, "highest_filled_and_lowest_empty_level_from_the_upper_vacuum_eV": {"r²SCAN+rVV10": [-5.49, -4.59], "HSE06+rVV10": [-5.79, -4.48]}, "energy_of_bending_the_sheet_alone_eV": 2.15}, "path": {"about": "From above to below, in r²SCAN+rVV10, without the finer mesh. Energies count from the landing from above, and the images' include the smearing's entropy.", "steps": [{"minimum_eV": 0.0, "height_A": 2.35, "nearest_neighbours_A": {"Se": [2.87, 2.87], "Mo": [2.92, 2.92]}}, {"hop": "climbed", "top_eV": 3.63, "images_height_A": [2.35, 2.32, 1.43, 1.1, 0.21, -0.46, -1.73, -2.63, -3.26], "images_eV": [0.0, 0.01, 1.34, 2.27, 3.61, 3.63, 1.94, 0.76, 0.44], "images_cell_moment_muB": [1.0, 1.0, 1.0, 1.0, 3.0, 1.0, 1.0, 1.0, 1.0]}, {"minimum_eV": 0.44, "height_A": -3.26, "nearest_neighbours_A": {"Se": [2.51, 2.51, 2.51]}}, {"hop": "not climbed, as it looked far lower than the highest"}, {"minimum_eV": 0.31, "height_A": -3.16, "nearest_neighbours_A": {"Se": [2.47, 2.48, 2.49]}}], "crosses_this_far_from_the_axis_A": 1.8}, "structures": {"about": "Cartesian positions in Å, from r²SCAN+rVV10, of the guest and of 24 of the sheet's atoms about its way.", "cell": [[14.866, 8.583, 0.0], [-14.866, 8.583, 0.0], [0.0, 0.0, 17.0]], "empty": ["Mo 3.26 -1.88 -0.04", "Se 4.91 -2.83 1.65", "Se 4.95 -2.86 -1.65", "Mo 1.57 0.90 -0.10", "Se 3.19 0.00 1.62", "Se 3.29 0.02 -1.70", "Mo 4.93 0.95 0.00", "Mo -1.57 0.90 -0.10", "Se 0.00 0.00 -1.81", "Se -1.60 2.76 1.62", "Se -1.66 2.84 -1.70", "Mo 0.00 3.77 -0.04", "Se 1.60 2.76 1.62", "Se 1.66 2.84 -1.70", "Mo -1.64 -4.75 0.00", "Mo -3.26 -1.88 -0.04", "Se -1.59 -2.76 1.62", "Se -1.63 -2.86 -1.70", "Mo 1.64 -4.75 0.00", "Mo 0.00 -1.81 -0.10", "Se 1.59 -2.76 1.62", "Se 1.63 -2.86 -1.70", "Se -3.19 0.00 1.62", "Se -3.29 0.02 -1.70"], "landing_from_above": ["Li 0.39 -0.23 2.24", "Mo 3.28 -1.89 -0.03", "Se 4.92 -2.84 1.66", "Se 4.96 -2.86 -1.65", "Mo 1.60 0.98 -0.14", "Se 3.18 0.02 1.61", "Se 3.32 0.00 -1.71", "Mo 4.93 0.96 0.00", "Mo -1.55 0.89 -0.07", "Se 0.02 -0.01 -1.80", "Se -1.58 2.76 1.63", "Se -1.66 2.83 -1.68", "Mo 0.01 3.79 -0.04", "Se 1.60 2.80 1.62", "Se 1.67 2.89 -1.73", "Mo -1.65 -4.75 -0.01", "Mo -3.28 -1.90 -0.04", "Se -1.62 -2.79 1.62", "Se -1.67 -2.89 -1.73", "Mo 1.64 -4.75 0.00", "Mo -0.05 -1.87 -0.14", "Se 1.58 -2.77 1.61", "Se 1.66 -2.87 -1.71", "Se -3.18 -0.02 1.63", "Se -3.28 0.02 -1.68"], "landing_from_below": ["Li 1.69 0.97 -3.27", "Mo 3.27 -1.91 -0.04", "Se 4.91 -2.84 1.66", "Se 4.97 -2.88 -1.65", "Mo 1.59 0.99 -0.16", "Se 3.17 0.02 1.57", "Se 3.35 -0.02 -1.72", "Mo 4.94 0.96 -0.02", "Mo -1.57 0.91 -0.10", "Se -0.02 -0.03 -1.80", "Se -1.58 2.76 1.62", "Se -1.68 2.85 -1.70", "Mo -0.01 3.80 -0.05", "Se 1.60 2.78 1.59", "Se 1.66 2.94 -1.74", "Mo -1.65 -4.76 0.00", "Mo -3.27 -1.90 -0.03", "Se -1.60 -2.78 1.62", "Se -1.67 -2.90 -1.72", "Mo 1.64 -4.76 -0.01", "Mo -0.04 -1.89 -0.14", "Se 1.57 -2.78 1.59", "Se 1.65 -2.89 -1.72", "Se -3.17 -0.01 1.62", "Se -3.30 0.02 -1.69"], "top_of_the_path": ["Li 1.67 -0.96 -0.57", "Mo 3.58 -2.07 -0.08", "Se 5.03 -2.91 1.73", "Se 5.13 -2.96 -1.76", "Mo 1.58 1.29 -0.16", "Se 3.14 -0.01 1.46", "Se 3.38 0.03 -1.74", "Mo 4.97 0.97 -0.02", "Mo -1.62 0.93 -0.08", "Se -0.04 0.02 -1.76", "Se -1.58 2.78 1.63", "Se -1.67 2.87 -1.68", "Mo 0.00 3.84 -0.03", "Se 1.61 2.91 1.68", "Se 1.66 3.05 -1.82", "Mo -1.69 -4.76 -0.01", "Mo -3.32 -1.92 -0.03", "Se -1.72 -2.85 1.68", "Se -1.81 -2.97 -1.82", "Mo 1.64 -4.79 -0.02", "Mo -0.32 -2.02 -0.16", "Se 1.58 -2.72 1.46", "Se 1.66 -2.94 -1.74", "Se -3.20 -0.02 1.63", "Se -3.32 0.01 -1.68"]}, "notes_on_the_results": {"doubts": ["The top is a crossing of two electronic states, and not a smooth saddle. Other functionals would put that crossing elsewhere, so their single points there are probably too low."]}, "run_times": ["relaxation with r²SCAN+rVV10 in our DFT code (3 atoms): 7 s on 8 vCPUs (AMD EPYC).", "starting structures, relaxed by the learned potential PET-MAD-S 1.6 (80 atoms): 46 s on 4 vCPUs (AMD EPYC).", "r²SCAN+rVV10 relaxations in our DFT code, with searches for lower electronic states, 23 runs (80 to 81 atoms): 147 to 731 s each on 16 vCPUs (AMD EPYC).", "a search for resting places and paths, by the learned potential PET-MAD-S 1.6 (81 atoms): 1,219 s on 8 vCPUs (AMD EPYC).", "r²SCAN+rVV10 climbing elastic band in our DFT code, with a search for lower electronic states at its top, 3 runs (81 atoms): 1,189 to 2,686 s each on 16 vCPUs (AMD EPYC).", "single points in our DFT code, with searches for lower electronic states, by r²SCAN+rVV10, rev-vdW-DF2, RPBE, 5 runs (1 to 81 atoms): 48 to 1,512 s each on 16 vCPUs (AMD EPYC).", "HSE06+rVV10 single point in our DFT code, started from r²SCAN+rVV10's, with searches for lower electronic states, 4 runs (1 to 81 atoms): 12 to 59 s each on one H200.", "single points in our DFT code, with searches for lower electronic states, by r²SCAN+rVV10 (80 atoms): 401 s on 16 vCPUs (AMD EPYC).", "HSE06+rVV10 single point in our DFT code, started from r²SCAN+rVV10's, with searches for lower electronic states (80 atoms): 50 s on one H100.", "r²SCAN+rVV10 relaxation of the solid metal in our DFT code (1 atoms): 15 s on 8 vCPUs (AMD EPYC)."]}